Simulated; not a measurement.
{"formula": "AsN4S4F5", "space_group": "P2_1/m", "property": "band gap", "method": {"name": "HSE06, without phonons or spin–orbit coupling, but for the values that name the coupling", "program": "dft", "known_error": ""}, "notes": ["Coordinates of k are in the reciprocal axes of the conventional cell."], "structure": {"cell": {"a": 5.467, "b": 10.859, "c": 7.643, "beta": 108.75}, "sites": [["As", "2e", 0.139, 0.25, 0.1449], ["N", "2e", 0.284, 0.25, 0.945], ["N", "2e", 0.7216, 0.25, 0.622], ["N", "4f", 0.087, 0.0733, 0.6967], ["S", "4f", 0.1954, 0.6138, 0.4037], ["S", "4f", 0.3421, 0.1205, 0.8487], ["F", "2e", 0.0182, 0.25, 0.3283], ["F", "4f", 0.0819, 0.6365, 0.9684], ["F", "4f", 0.3601, 0.1351, 0.2519]], "relaxed_in": "r²SCAN+rVV10", "starting_structure": "a measured one from the Crystallography Open Database"}, "values": {"band_gap_eV": 2.19, "gap_type": "indirect", "valence_top_at": "Γ", "conduction_bottom_at": "zone-boundary point k = (0.5, 0, 0)", "least_direct_gap_eV": 2.64, "least_direct_gap_at": "Γ", "band_gap_with_spin_orbit_eV": 2.19}, "ground_state": {"method": "r²SCAN+rVV10", "program": "dft", "energy_above_hull_meV_per_atom": 271, "band_gap_eV": 1.62, "magnetic_order": "none"}, "notes_on_the_results": {"notes": ["Spin–orbit coupling doesn't change the gap in r²SCAN on this structure, and so is taken not to change HSE06's."]}, "run_times": {"this_property": ["HSE06 single point with band energies (28 atoms, 24 k-points, bands at 5 k-points): 46 s on 16 vCPUs (Intel Xeon).", "r²SCAN single point (28 atoms, 24 k-points): 17 s on 4 vCPUs (Intel Xeon).", "r²SCAN single point (28 atoms, 108 k-points): 14 s on 16 vCPUs (Intel Xeon).", "r²SCAN single point with band energies, 4 runs (28 atoms, 24 k-points): from 11 s (bands at 10 k-points) to 22 s (bands at 86 k-points) on 16 vCPUs (Intel Xeon), summing to 59 s.", "r²SCAN+SOC single point with band energies (28 atoms, 24 k-points, with a search for the band edges over many further k-points): 26 s on 16 vCPUs (Intel Xeon).", "Together these used 40 vCPU-minutes.", "Of these, the runs added for a study of the band edges with spin–orbit coupling (methods run: r²SCAN, r²SCAN+SOC) used 28 vCPU-minutes.", "A calculation may also rest on runs that weren't added for it."]}}